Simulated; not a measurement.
{"formula": "C12H8CuIN2", "space_group": "P-1", "property": "Bader charges", "method": {"name": "r²SCAN+rVV10, with Bader's analysis of the density", "program": "our DFT code", "known_error": "In our tests on over 100 crystals, our DFT code's and VASP's mean charges of an element differed by 0.01 e in the median, and by about 0.3 e at most, in perchlorates, where our DFT code's match a calculation with all the electrons."}, "notes": ["Sites are numbered by element in the order of the structure's list, and are given only where an element's atoms differ by 0.05 e or more.", "A Bader charge is not an oxidation state: in a salt it's usually smaller, and in an alloy it also counts how the atoms share the space.", "Our own script averages the atoms' charges, and gives any maximum of the density on a bond between two like atoms of a non-metal or metalloid to those atoms.", "The values leave out spin–orbit coupling.", "The remaining notes are on the crystal's structure and ground state.", "r²SCAN binds monovalent Cu in halides too weakly against divalent Cu and the metal, by 0.3 to 0.5 eV for each Cu atom in our tests against measurement. So it makes the real CuCl, CuBr and CuI unstable, and halides with less Cu too stable.", "r²SCAN+rVV10 puts Cu's and Ag's filled d levels too high, so such a compound's gap is typically 0.6 to 1.1 eV too narrow, and can close."], "structure": {"cell": {"a": 7.353, "b": 9.219, "c": 8.929, "alpha": 97.96, "beta": 101.93, "gamma": 110}, "sites": [["N", "2i", 0.076, 0.2375, 0.3018], ["N", "2i", 0.2729, 0.4486, 0.1549], ["H", "2i", 0.0343, 0.1631, 0.5026], ["H", "2i", 0.0719, 0.4238, 0.7101], ["H", "2i", 0.1978, 0.8451, 0.3098], ["H", "2i", 0.2797, 0.0725, 0.633], ["H", "2i", 0.3674, 0.6551, 0.8781], ["H", "2i", 0.3664, 0.0473, 0.1778], ["H", "2i", 0.4082, 0.128, 0.9263], ["H", "2i", 0.4907, 0.6614, 0.1649], ["Cu", "2i", 0.3456, 0.4273, 0.3839], ["C", "2i", -0.0043, 0.7904, 0.8564], ["C", "2i", 0.0304, 0.3066, 0.9021], ["C", "2i", 0.025, 0.8639, 0.6241], ["C", "2i", 0.1074, 0.3239, 0.0652], ["C", "2i", 0.1274, 0.4298, 0.8344], ["C", "2i", 0.1414, 0.8316, 0.1843], ["C", "2i", 0.1695, 0.9226, 0.9446], ["C", "2i", 0.2002, 0.9973, 0.7011], ["C", "2i", 0.2363, 0.9424, 0.1107], ["C", "2i", 0.2718, 0.0273, 0.8621], ["C", "2i", 0.2908, 0.5594, 0.9286], ["C", "2i", 0.3596, 0.5633, 0.0878], ["I", "2i", 0.3845, 0.6926, 0.5482]], "relaxed_in": "r²SCAN+rVV10", "starting_structure": "a measured one from the Crystallography Open Database"}, "values": {"mean_charges_e": {"N": -1.31, "H": 0.08, "Cu": 0.54, "C": 0.17, "I": -0.5}, "charges_of_unlike_sites_e": {"C1": 0.51, "C2": -0.01, "C3": 0.58, "C4": 0.52, "C5": -0.03, "C6": -0.03, "C7": -0.01, "C8": -0.03, "C9": -0.04, "C10": -0.03, "C11": -0.03, "C12": 0.57}, "mean_basin_volumes_Å3": {"N": 13.7, "H": 6.9, "Cu": 15.5, "C": 10.2, "I": 49.3}}, "ground_state": {"method": "r²SCAN+rVV10", "program": "our DFT code", "energy_above_hull_meV_per_atom": 197, "magnetic_order": "none"}, "run_times": {"this_property": ["Our DFT code, r²SCAN+rVV10 single point with Bader charges (48 atoms, 80 k-points): 48 s on 16 vCPUs (Intel Xeon)."]}}